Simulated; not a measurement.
{"formula": "BaCe2NiS5", "space_group": "I4/mcm", "property": "electric field gradients and quadrupole couplings", "method": {"name": "r²SCAN", "program": "our DFT code", "known_error": "In our tests on 74 crystals, none a known magnet or with a U, 83 quadrupole couplings lay typically 10% from the measured ones, but small ones can be far off, and in four salts with nearly degenerate d orbitals Fe's Mössbauer splittings were mostly 1.6 to 3 times too large."}, "notes": ["The gradients are for atoms at rest. Vzz is the tensor's principal value of largest size. A coupling is the size of eQVzz/h, for the isotope's tabulated quadrupole moment Q (Stone, IAEA, INDC(NDS)-0833, 2021). A site's number counts its element's sites in the structure's order.", "Spin–orbit coupling is left out, which can move the gradients at and beside Ce. In our tests it moved some heavy elements' by next to nothing, and Bi's in Bi₂Se₃ by over half.", "The gradient at Ni is less sure than the known error says. In our repeats of gradients over 0.3 × 10²¹ V/m² that passed our other checks, our DFT code's and VASP's sizes differed by over a quarter at 17 of 48 sites of Ni and 12 of 44 of Ir, against 4% of all others.", "The remaining notes are on the crystal's structure and ground state.", "r²SCAN leaves the 4f electron of trivalent Ce at the Fermi level, which can make an insulator a metal. A partly filled 4f shell has several states in r²SCAN, and a calculation can end in one that is up to 0.1 eV per atom above the lowest.", "Beside the open 4f shell of trivalent Ce, Eu or Yb, the gap in r²SCAN usually opens at the 4f levels, and was 4 to 8 times too narrow in our tests on five oxides.", "r²SCAN can choose the wrong magnetic order, or give one to a crystal that really has none."], "caution": "The crystal's structure or ground state is in some doubt; see the notes after the results.", "values": {"sites": {"Ba": {"Vzz_1e21_V_per_m2": -3.4, "asymmetry": 0.01, "isotope": "137Ba", "quadrupole_coupling_size_MHz": 19.4, "highest_NQR_line_MHz": 9.7}, "Ce": {"Vzz_1e21_V_per_m2": null}, "Ni": {"Vzz_1e21_V_per_m2": 7.9, "asymmetry": 0.32, "isotope": "61Ni", "quadrupole_coupling_size_MHz": 30.9, "highest_NQR_line_MHz": 15.7}, "S1": {"Vzz_1e21_V_per_m2": -2.26, "asymmetry": 0.14, "Vzz_axis": "at 89° to its shortest bond (to Ce)", "isotope": "33S", "quadrupole_coupling_size_MHz": 3.79, "highest_NQR_line_MHz": 1.9}, "S2": {"Vzz_1e21_V_per_m2": 3.29, "asymmetry": 0.16, "isotope": "33S", "quadrupole_coupling_size_MHz": 5.51, "highest_NQR_line_MHz": 2.77}}}, "structure": {"cell": {"a": 7.855, "c": 13.516}, "sites": [["Ba", "4a", 0, 0, 0.25], ["Ce", "8h", 0.1624, 0.6624, 0], ["Ni", "4b", 0, 0.5, 0.25], ["S", "4c", 0, 0, 0], ["S", "16l", 0.1455, 0.6455, 0.3645]], "relaxed_in": "r²SCAN", "starting_structure": "a calculated one from the Alexandria database"}, "ground_state": {"method": "r²SCAN", "program": "our DFT code", "energy_above_hull_meV_per_atom": 9, "magnetic_order": "antiferromagnetic"}, "notes_on_the_results": {"notes": ["In 10²¹ V/m², Vzz comes out as +4.94 (asymmetry 0.54) at Ce. That isn't given as a value, since the f shell may be partly filled, and this calculation can't be relied on for which of its orbitals are filled.", "By Löwdin's projections, S1's p orbital along the axis of Vzz holds 1.64 electrons, and the two across it 1.54 each on average; S2's p orbital along the axis of Vzz holds 1.53 electrons, and the two across it 1.62 each on average. These counts move charge from anions to cations, so they compare only between sites with like neighbours, and to about 0.03 electron. In our tests an imbalance of under 0.2 electron followed the gradient poorly.", "The gradients are those of the magnetic state, whose order, uneven filling of the orbitals or slight distortion can give a site a gradient or an asymmetry that the structure's symmetry forbids. Where it makes a site's atoms differ, the largest is given. Vzz runs from +1.67 to +3.29 at S2. An NQR line leaves out the hyperfine field of that order, which would split it.", "The remaining notes are on the crystal's structure and ground state.", "In its magnetic order, a distortion strains the crystal by up to 0.6% and shifts atoms by up to 0.07 Å, which is averaged out in the structure that is given."]}, "run_times": {"this_property": ["Our DFT code, r²SCAN single point with electric field gradients, with its SCF unconverged (36 atoms, 128 k-points, spin-polarised): 7.7 min on 16 vCPUs (AMD EPYC).", "Our DFT code, r²SCAN single point with electric field gradients (36 atoms, 128 k-points, spin-polarised): 30 min on 32 vCPUs (Intel Xeon).", "Our DFT code, r²SCAN single point, with its SCF unconverged (36 atoms, 128 k-points, spin-polarised): 6.5 min on 16 vCPUs (AMD EPYC).", "Our DFT code, r²SCAN single point (36 atoms, 128 k-points, spin-polarised): 35 min on 32 vCPUs (Intel Xeon).", "Together these used 38 vCPU-hours."]}}